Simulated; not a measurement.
{"formula": "MnO", "space_group": "Fm-3m", "property": "the gap and the moments in a hybrid functional", "method": {"name": "a hybrid functional, starting from the crystal as relaxed in r²SCAN+U (U = 1.7 eV on Mn)", "program": "dft", "settings": {"hybrid": "r2SCANh"}, "run_in": "r²SCANh", "as_run": ["The DFT code calculated the crystal as relaxed in r²SCAN+U, with no atom moved and in its magnetic order, in r²SCANh, which has 10% exact exchange at every range, with the rest of exchange and correlation from r²SCAN."], "in_general": "Bands and any moments are made self-consistent in the hybrid from the ground state's magnetic order, with atoms held and without spin–orbit coupling. The less a crystal screens, the more exact exchange it needs. In our tests against 125 nonmagnetic solids' measured gaps, HSE06 was mostly nearer where PBE0 gave under 5 eV, which averaged 0.5 too wide. PBE0 was nearer above. Beyond 6.5 eV both fell short. The DFT code gives the levels and the moments, and our own scripts find the band edges among them."}, "notes": ["The DFT code calculated the crystal as relaxed in r²SCAN+U, with no atom moved and in its magnetic order, in r²SCANh, which has 10% exact exchange at every range, with the rest of exchange and correlation from r²SCAN."], "structure": {"cell": {"a": 4.442}, "sites": [["Mn", "4a", 0, 0, 0], ["O", "4b", 0.5, 0.5, 0.5]], "relaxed_in": "r²SCAN+U (U = 1.7 eV on Mn)", "starting_structure": "a measured one from the Crystallography Open Database"}, "values": {"band_gap_by_r²SCANh_in_eV": 2.67}, "notes_on_the_results": {"notes": ["Band gap (r²SCANh): 2.67 eV, indirect. The least direct gap is 3.29 eV. That is in the zone of the magnetic cell, which is twice as large as the crystal's primitive cell and folds its bands. r²SCAN+U's own gap is 2.09 eV, and its least direct gap is 2.70 eV.", "Moments in r²SCANh: Mn 4.25 (4.25 before) μB, with a net moment of 0.00 μB per formula unit."]}, "run_times": {"this_calculation": ["r²SCANh single point with band energies (4 atoms, 196 k-points, bands at 4 k-points, spin-polarised): 77 s on 16 vCPUs (Intel Xeon)."]}}